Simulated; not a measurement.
{"formula": "BaSrCu2Se2F2", "space_group": "P4mm", "property": "point defect", "of": {"defect": "Tm on Sr's site"}, "method": {"name": "DD-RSH-CAM supercell at one k-point, with the atoms held where r²SCAN left them after a search in PBEsol, and corrected for its size, with the 4f electrons of Tm held in the core, as many as Tm³⁺ has", "program": "VASP 6.6.1, with our DFT code for the band gap and the permittivities, and pydefect 0.10.1 for the correction", "known_error": "This sort of defect wasn't checked systematically, but donors' levels deeper than 0.1 eV were 0.4 eV from measured ones on average, and anion vacancies' 0.2 eV; any level at which the 4f shell of Tm gains or loses an electron is missing, and so is any charge that needs one."}, "notes": ["Charges from +1 to −1 were calculated, in a supercell of 64 atoms whose images lie 11.7 Å apart. There, at one mean-value k-point, away from Γ, VASP relaxed eight defect structures with PBEsol, and then, with r²SCAN, the best at each charge that the defect held. A relaxation stops, often at its first step in the second functional, once it is predicted to gain under 4 meV more in the first or 8 meV in the second, and that gain is counted. One that runs out of steps may have up to 50 meV left. The size correction (after Kumagai and Oba) uses a static permittivity of 11.9 to 13.1 by axis.", "This Tm has its usual valence at a charge of +1, so at −1 the last electrons may be trapped on the host's atoms beside it. Only the nearest neighbours are listed, so longer bonds may be left out.", "The remaining notes are on the crystal's structure and ground state.", "r²SCAN puts Cu's and Ag's filled d levels too high, so such a compound's gap is typically 0.6 to 1.1 eV too narrow, and can close."], "caution": "Some of these results are doubtful; see the notes after them.", "structure": {"cell": {"a": 4.134, "c": 9.022}, "sites": [["Ba", "1a", 0, 0, 0], ["Sr", "1b", 0.5, 0.5, 0.3323], ["Cu", "2c", 0.5, 0, 0.659], ["Se", "1a", 0, 0, 0.501], ["Se", "1b", 0.5, 0.5, 0.8199], ["F", "2c", 0.5, 0, 0.1803]], "relaxed_in": "r²SCAN", "starting_structure": "a calculated one from the Open Quantum Materials Database"}, "values": {"host_band_gap_eV": 3.45, "stable_charges": null, "transition_levels": [{"charges": "+1/-1", "above_valence_band_eV": null, "below_conduction_band_eV": null}]}, "ground_state": {"method": "r²SCAN", "program": "our DFT code", "energy_above_hull_meV_per_atom": 6, "magnetic_order": "none"}, "notes_on_the_results": {"notes": ["VASP then ran DD-RSH-CAM on two of the defect's structures and on the perfect cell, with the atoms held. Those are the states that were stable in r²SCAN or might become so, and the hybrid hasn't tested any other charge. The valence-band top is the perfect cell's highest level, moved by r²SCAN's step from its k-point to the true top, and the gap of 3.4 eV is DD-RSH-CAM's by our DFT code. DD-RSH-CAM's share of exact exchange falls from 100% at short range to 18% at long range, which is the inverse of the crystal's electronic permittivity, and is half way between at 0.4 Å. In our tests DD-RSH-CAM gives Cu₂O its measured gap, but makes those of CuCl, CuBr and CuI 0.5 to 0.8 eV too wide.", "As the Fermi level rises through the gap, the defect's charge seems to go from +1 to −1. (+1/−1) isn't settled: at a charge of 0, the search for a trapped electron found only one that has at most a quarter of its orbital on any one atom, and whose depth this method can't give. Such a carrier can still be a small polaron that one atom shares with its neighbours. By r²SCAN or r²SCAN+rVV10, with the self-interaction taken out, most that we examined had over two thirds of their orbital on seven atoms. Whatever that state's energy, the charges +1 and −1 cross 2.85 eV above the valence-band top and 0.59 eV below the conduction-band bottom, so the donor level is at least that deep. The charge of −1 may not be stable at all, since the state at a charge of 0 may lie lower.", "Counting from the valence-band top, the study from r²SCAN's energies, in HSE06's gap of 2.5 eV, has (+1/−1) unsettled at 1.92 eV. Not all of that study's levels are settled.", "At a charge of +1, it has 4 F at 2.18 Å and 4 Se at 3.24 Å, where Sr had 4 F at 2.48 Å and 4 Se at 3.30 Å. At a charge of −1, it has 4 F at 2.16 Å, where Sr had 4 F at 2.48 Å and 4 Se at 3.30 Å (of which 4 Se are now 3.65 to 3.68 Å away), and lies 0.4 Å off the site, and 2 Cu atoms have moved 1.2 Å towards the defect's site.", "At a charge of −1, DD-RSH-CAM leaves a force of 0.7 eV/Å, net of any in the perfect cell, on an atom, so that state might gain up to some tenths of an eV by relaxing.", "The 4f electrons of Tm are held in the core, so any band edge, level or trapping that they would bring is left out. At a charge of −1 the extra electrons spread widely from each of the search's usual starting structures that settled in PBEsol, whose conduction band lies too low. So two distorted starting structures were relaxed again at a k-point where that band lies 0.39 eV higher. The lowest structure that kept those electrons localised was relaxed in r²SCAN at the usual k-point, and kept them there too."]}, "run_times": {"this_property": ["Our DFT code, r²SCAN DFPT permittivity and Born charges with their ground state (8 atoms, 100 k-points, further k-points of its own for the field's response): 73 s on 4 vCPUs (AMD EPYC).", "Our DFT code, RPA@r²SCAN dielectric matrix at one q-point with its ground state (8 atoms, 4 k-points, 643 empty bands, 150 eV screening cutoff): 7 s on 16 vCPUs (AMD EPYC).", "Our DFT code, DD-RSH-CAM single point (8 atoms, 64 k-points): 43 s on 16 vCPUs (Intel Xeon).", "Our DFT code, r²SCAN single point (8 atoms, 64 k-points): 7 s on 4 vCPUs (Intel Xeon).", "Our DFT code, HSE06 single point (8 atoms, 64 k-points): 15 s on 16 vCPUs (AMD EPYC).", "Our DFT code, r²SCAN single point with band energies (8 atoms, 128 k-points, bands at 4 k-points): 12 s on 4 vCPUs (Intel Xeon).", "Our DFT code, r²SCAN DFPT Γ-point phonons, permittivity and Born charges with their ground state (8 atoms, 100 k-points, further k-points of its own for the field's response): 36 s on 16 vCPUs (AMD EPYC).", "pydefect, finite-size charge corrections, 14 runs: 1 to 4 s each on 4 vCPUs, summing to 31 s.", "Its runs, timed or not, include those on the perfect crystal, and the semilocal search for the defect's structures."]}}